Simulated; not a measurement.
{"fragment": "RhF6", "formula": "RhF6", "covered_by": "Rh*, 16 in the cell, or 15.8 a nm²", "face": "RhAl(110)", "about": "Part of a network of reactions for the thermal atomic layer deposition of RhAl on itself. The slab was cut from the crystal at rev-vdW-DF2's lattice (a = 2.990 Å), and is 6.4 Å thick, with its lowest 50% of atoms held and Al and Rh outermost. In rev-vdW-DF2 it had the lowest surface energy of 8 endings of 5 low-index faces that aren't polar, each in its smallest cell, at chemical potentials midway between those of the film's equilibria with its two neighbouring solids. In rev-vdW-DF2's tests of this slab with Cl, CO and an adatom, a finer k-mesh than the energies' moved an energy of adsorption by up to 0.04 eV (2.3%), a wider cell (where the site was the same) by 0.009 eV (0.5%), and more held layers by 0.06 eV (3.7%), where the percentages are of those energies' mean size.", "method": "Plane-wave PAW DFT in our DFT code. rev-vdW-DF2 made the structures and vibrations, from starts that learned potentials proposed, and r²SCAN+rVV10, optB88-vdW and RPBE are single points on those structures. optB88-vdW is close kin to rev-vdW-DF2, so their agreement shows little. RPBE has no dispersion, so it binds large fragments too weakly, to the slab and to each other. A star marks what is adsorbed. Energies are electronic, with no zero-point energy unless they say so. PET-MAD ran with D3 dispersion. The slab is Al32Rh32, with its lowest 32 atoms held, in a cell of 1.01 nm² by 25 Å, with a dipole correction. Its k-mesh is 2×2 shifted for structures and 3×3 for energies, which are extrapolated from a Gaussian smearing of 0.2 eV. Each energy had a search for lower electronic states. rev-vdW-DF2's also tested for a magnet, and the other methods have spin only where it found one. In a bond or a structure the slab's atoms are marked (s) and the layer's (l), and z is from the slab's highest atom under the layer alone. Atoms count as bonded within 1.22 times the sum of their covalent radii plus 0.1 Å, and hollows of different stacking aren't told apart. Wavenumbers are with the slab held still, so by the reduced mass the stretch of a bond to one of its atoms is too low, by up to about half where that atom is much the lighter. The layer is held still too, so the stretch of a heavy atom's bond to one of its light atoms can be several times too low. The layer serves as the surface. Its atoms stay near their places in the lowest arrangement found in which all touch the slab, and none of the slab's moves by over about 1.8 Å. Each energy is taken against that layer alone. Whatever the equation names is added to the whole layer. Whether such a layer would form, or last at a process's temperature, isn't tested here.", "the_layer_alone_in_rev-vdW-DF2": {"copies_by_their_bonds": {"Rh to 1 Al and 2 Rh": 6, "Rh to 2 Al and 1 Rh": 6, "Rh to 2 Al and 2 Rh": 4}, "contacts_of_bonding_length_between_copies": {"Rh–Rh": 44}}, "known_errors": ["Against 9 binding energies of H, O and small molecules on Ru, Rh and Ir, derived from measurements, the mean absolute error was 0.33 eV (29% of the mean size) in rev-vdW-DF2, 0.49 (43%) in r²SCAN+rVV10, 0.33 (29%) in optB88-vdW and 0.29 (25%) in RPBE. In rev-vdW-DF2, all of them were too strong. RPBE's error is mostly that of NH₃ and two alkanes, which it binds too weakly or not at all. In rev-vdW-DF2, 7 differences between them of over 0.2 eV (0.61 on average) were 25% off, and 100% had the right sign. So rev-vdW-DF2 missed our pass mark (0.2 eV and 25%, with differences under 50% off and 85% right in sign). Trends between faces are barely tested. No measured case had a halogen, a precursor or a large ligand, or was on Mo or a compound.", "In all 26 whole reactions that were checked against tabulated enthalpies (of metal halides, carbonyls and RuO₄), all four methods put the way from the gaseous precursor to the film too far uphill, by a mean 1.6 to 1.9 eV a molecule (47% to 57% of the mean size). Their spread doesn't show this error, and how it's shared among the steps is unknown.", "That check is of clean faces. Among spectators only two values were checked, water's binding among O on Ru and CO's barrier to burning among O on Rh (with 0.44 of a layer, against the measured 0.5), and the mean absolute error was 0.18 eV (20% of the mean size) in rev-vdW-DF2, 0.33 (37%) in r²SCAN+rVV10, 0.18 (21%) in optB88-vdW and 0.27 (30%) in RPBE. These are too few for a pass.", "A lower arrangement may exist. A fragment that is no step's reactant has seldom had such a start.", "Of 161 random states and tops on covered faces, a search twice as long from another seed found one lower by over 0.1 eV for 29 (18%), by 1.12 eV at most, and only a higher one for 25. It found one for 1 of the 2 that had none.", "In 14 random cases with no spin in the narrower cells, VASP's r²SCAN+rVV10 gave the saddles' heights over their two ends within 0.008 eV of this program's on average (1.0% of their mean size), and 0.04 eV at worst."], "search": "The learned potential PET-MAD relaxed 112 starts, and then 96 changes to the lowest. The starts brought the free molecule down onto the layer, and as that could bond its centre to the surface, 72 more were docked. Another learned potential relaxed the lowest again, with more starts. DFT relaxed 5 of the proposed structures.", "reaction": "RhF6(g) → RhF6*", "its_energy_eV": {"covered": {"rev-vdW-DF2": -4.22, "r²SCAN+rVV10": -5.11, "optB88-vdW": -4.47, "RPBE": -3.18, "range": "1.93 eV, 45% of their mean size (0.89 eV without RPBE)", "signs": "agree"}, "clean": {"rev-vdW-DF2": -5.4, "r²SCAN+rVV10": -6.0, "optB88-vdW": -5.74, "RPBE": -4.34}}, "rise_from_the_clean_face_eV": {"rev-vdW-DF2": 1.18, "r²SCAN+rVV10": 0.88, "optB88-vdW": 1.27, "RPBE": 1.16, "range": "0.39 eV, 35% of their mean size (0.39 eV without RPBE)", "signs": "agree"}, "in_rev-vdW-DF2": {"bonded": "F to 1 Rh (×2); F to 2 Rh", "bonded_on_the_clean_face": "Rh to 1 Al; F to 1 Al (×3)", "bonds_to_the_slab_Å": {"F3–Rh(l)": [2.04], "F4–Rh(l)": [2.15, 2.35], "F7–Rh(l)": [2.1]}, "own_bonds_Å": {"Rh1–F2": 1.87, "Rh1–F3": 2.02, "Rh1–F4": 2.05, "Rh1–F5": 1.86, "Rh1–F6": 1.86, "Rh1–F7": 2.01}, "bader_charge_e": -1.34, "bader_charges_e": {"Rh1": 1.87, "F2": -0.48, "F3": -0.58, "F4": -0.61, "F5": -0.48, "F6": -0.46, "F7": -0.59}, "work_function_eV": {"the_layer_alone": 5.35, "with_it": 7.57}, "moment_of_the_cell_μB": 1.0, "wavenumbers_cm-1": "36 43 51 80 101 114 180 184 192 198 226 241 283 334 352 397 404 430 607 609 631", "structure_Å": "Rh1 0.00 0.00 5.20; F2 1.62 -0.37 6.05; F3 0.95 1.44 4.14; F4 0.57 -1.35 3.78; F5 -0.91 -1.38 6.07; F6 -0.48 1.29 6.45; F7 -1.70 0.41 4.21; Rh(l) 1.00 1.56 2.11; Rh(l) -0.67 -2.02 2.14; Rh(l) 1.78 -0.99 1.80; Rh(l) -1.42 0.51 2.13"}, "doubts": ["Some of these results are doubtful; see the notes after them."], "notes_on_the_results": {"doubts": ["RhF6* moves distant atoms of the slab or the layer by up to 0.69 Å, so its energy may include a change of the face itself.", "RhF6* has a moment in r²SCAN+rVV10 that differs from rev-vdW-DF2's by over 2 μB, so that energy may include the slab's own magnetism.", "RhF6* had the program's warning on its electronic state: unconfirmed state.", "In rev-vdW-DF2 1 of 2 starts of RhF6* on the clean face didn't stay as they were. The lowest of those became RhF5* + F*, 3.15 eV below the given state, which may be short-lived.", "On PET-MAD 83 of 112 starts of RhF6* on the clean face broke up, so it may split as it lands. Its state is only the lowest that stayed whole."]}, "run_times": ["a search for a fragment's layers with the learned potential PET-MAD (88 atoms): 1,387 s on 16 vCPUs (AMD EPYC).", "anneals by molecular dynamics, and relaxations with a learned potential, and not DFT (80 atoms): 131 s on one shared H100.", "relaxations with a learned potential, and not DFT, 2 runs (80 to 87 atoms): 2 to 11 s each on one shared H100.", "rev-vdW-DF2 relaxation of a slab in our DFT code, 10 runs (80 to 87 atoms): 61 to 629 s each on 16 vCPUs (AMD EPYC, Intel Xeon).", "rev-vdW-DF2 single point on a slab in our DFT code, with a search for lower electronic states, 5 runs (80 to 87 atoms): 24 to 546 s each on 16 vCPUs (AMD EPYC, Intel Xeon).", "a search for a fragment's poses with the learned potential PET-MAD (87 atoms): 942 s on 16 vCPUs (Intel Xeon).", "r²SCAN+rVV10 single point on a slab in our DFT code, with a search for lower electronic states, 2 runs (80 to 87 atoms): 124 to 1,405 s each on 16 vCPUs (AMD EPYC, Intel Xeon).", "optB88-vdW single point on a slab in our DFT code, with a search for lower electronic states, 2 runs (80 to 87 atoms): 48 to 369 s each on 16 vCPUs (Intel Xeon).", "RPBE single point on a slab in our DFT code, with a search for lower electronic states, 2 runs (80 to 87 atoms): 63 to 494 s each on 16 vCPUs (AMD EPYC, Intel Xeon).", "rev-vdW-DF2 force constants of an adsorbate by finite differences in our DFT code, 2 runs (87 atoms): 528 to 1,726 s each on 16 vCPUs (Intel Xeon)."]}